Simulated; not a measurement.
{"formula": "Sc3ZnN", "space_group": "Imma", "property": "electric field gradients and quadrupole couplings", "method": {"name": "r²SCAN", "program": "dft", "known_error": "In our tests on 74 crystals, 83 quadrupole couplings of various elements lay typically 10% from the measured ones, and within 25% four times in five, though small ones can be far off."}, "notes": ["The gradients are for atoms at rest. Vzz is the tensor's principal value of largest size. A coupling is the size of eQVzz/h, for the isotope's tabulated quadrupole moment Q (Stone, IAEA, INDC(NDS)-0833, 2021). A site's number counts its element's sites in the structure's order."], "caution": "Some of these results are doubtful; see the notes after them.", "structure": {"cell": {"a": 6.21, "b": 8.728, "c": 6.176}, "sites": [["Sc", "4e", 0, 0.25, 0.0558], ["Sc", "8g", 0.25, 0.5282, 0.25], ["Zn", "4e", 0, 0.25, 0.5043], ["N", "4a", 0, 0, 0]], "relaxed_in": "r²SCAN", "starting_structure": "a calculated one from the Alexandria database"}, "values": {"sites": {"Sc1": {"Vzz_1e21_V_per_m2": -6.31, "asymmetry": 0.05, "Vzz_axis": "along b (towards a neighbouring N)", "isotope": "45Sc", "quadrupole_coupling_size_MHz": 33.6, "highest_NQR_line_MHz": 7.19}, "Sc2": {"Vzz_1e21_V_per_m2": -6.73, "asymmetry": 0.16, "Vzz_axis": "towards a neighbouring N", "isotope": "45Sc", "quadrupole_coupling_size_MHz": 35.8, "highest_NQR_line_MHz": 7.65}, "Zn": {"Vzz_1e21_V_per_m2": -0.97, "asymmetry": 0.8, "isotope": "67Zn", "quadrupole_coupling_size_MHz": 2.85, "highest_NQR_line_MHz": 0.779}, "N": {"Vzz_1e21_V_per_m2": -0.17, "asymmetry": 0.38, "isotope": "14N", "quadrupole_coupling_size_MHz": 0.083, "highest_NQR_line_MHz": 0.07}}}, "ground_state": {"method": "r²SCAN", "program": "dft", "energy_above_hull_meV_per_atom": 0, "magnetic_order": "none"}, "notes_on_the_results": {"notes": ["At Zn and N, a coarser mesh of k-points may change the gradient by up to a quarter, or by 0.04 × 10²¹ V/m² where it is small.", "The remaining notes are on the crystal's structure and ground state.", "The ground state's bands, in r²SCAN, touch or overlap only slightly, and that functional can close a real gap."]}, "run_times": {"this_property": ["r²SCAN single point with electric field gradients, 2 runs (10 atoms): 10 s (1,152 k-points) and 14 s (13×13×13 k-mesh) on 16 vCPUs."]}}